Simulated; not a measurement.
{"formula": "CoNi9Pt2", "space_group": "P4/mmm", "property": "plasma frequency and Fermi velocity", "method": {"name": "r²SCAN", "program": "The DFT code and BoltzTraP2 26.3.1", "known_error": "In our tests on 28 metals, its plasma frequencies missed the measured ones by 13% in the median and were mostly too high, most of all in the magnets Fe and FeSn, at 1.7 and 2.6 times the measured."}, "notes": ["BoltzTraP2 interpolated the bands from 6318 irreducible k-points. The sums over the Fermi surface are at 300 K, without spin–orbit coupling. The plasma frequency is Drude's, unscreened. All electrons are taken to have one mean free path λ, which isn't calculated. Correlations that make electrons heavier are left out.", "These are the figures of the magnetic order that is given, and can change much with that order.", "The remaining notes are on the crystal's structure and ground state.", "r²SCAN puts the magnetic metals Cr, Fe and Co too low in energy beside many of their compounds, so one that has been made can seem unstable, most of all where that element is among its competing phases.", "r²SCAN can give a metal moments that are too large, or that the real one lacks, and can choose the wrong order."], "values": {"plasma_frequency_eV": 5.95, "rms_fermi_velocity_1e5_m_per_s": 3.65, "resistivity_times_mean_free_path_1e-16_ohm_m2": 6.91, "lowest_plasma_frequency_eV": 5.94, "highest_plasma_frequency_eV": 5.96, "resistivity_times_mean_free_path_along_best_axis_1e-16_ohm_m2": 6.83, "resistivity_times_mean_free_path_along_worst_axis_1e-16_ohm_m2": 7.08, "spin_polarisation_of_current_percent": 40}, "structure": {"cell": {"a": 3.603, "c": 10.601}, "sites": [["Co", "1a", 0, 0, 0], ["Ni", "1c", 0.5, 0.5, 0], ["Ni", "2e", 0, 0.5, 0.5], ["Ni", "2h", 0.5, 0.5, 0.3277], ["Ni", "4i", 0, 0.5, 0.1555], ["Pt", "2g", 0, 0, 0.3289]], "relaxed_in": "r²SCAN", "starting_structure": "a calculated one from the Alexandria database"}, "ground_state": {"method": "r²SCAN", "program": "dft", "energy_above_hull_meV_per_atom": 9, "magnetic_order": "ferromagnetic"}, "notes_on_the_results": {"notes": ["The plasma frequency is 5.94 eV in the ab plane and 5.96 along c, with a root mean square of 5.95.", "The resistivity times λ is 6.83 × 10⁻¹⁶ Ω m² in the ab plane and 7.08 along c, with a harmonic mean of 6.91.", "The mean plasma frequency is 4.97 eV for the majority spin and 3.26 eV for the minority spin, which add in squares. In these sums the two spins have 0.15 and 1.02 states per eV and atom, with root-mean-square velocities of 8.62 and 2.14 × 10⁵ m/s. With one relaxation time, the current's spin polarisation is 40%, in favour of the majority spin."]}, "run_times": {"this_property": ["r²SCAN single point with band energies, 40 runs (12 atoms, 784 k-points, spin-polarised): from 22 s (bands at 60 k-points) to 54 s (bands at 286 k-points) on 16 vCPUs (AMD EPYC), summing to 24 min.", "BoltzTraP2, band interpolation and Boltzmann transport, 5 runs (12 atoms, 26 bands): from 42 s (355 irreducible k-points) to 99 s (2,288 irreducible k-points) on 4 vCPUs (AMD EPYC), summing to 5.1 min.", "BoltzTraP2, band interpolation and Boltzmann transport (12 atoms, 26 bands, 6,318 irreducible k-points): 5.5 min on 32 vCPUs (AMD EPYC).", "Together these used 9.6 vCPU-hours."]}}